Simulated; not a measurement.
{"formula": "Na2AuF6", "space_group": "P2_1/c", "property": "magnetic ground state among collinear orders", "method": {"name": "r²SCAN", "program": "dft", "known_error": "On insulators without a U in our tests, it told rightly whether a magnet has a net moment or is an antiferromagnet in 124 of 135, missed measured ordered moments by 0.4 μB on average, and gave an order to 9 of 22 that really have none. Its competing phases and elements may have used any of our builds. Put on one zero, their energies agreed within 0.13 meV per atom in nine of ten, but about one magnetic run in fifty ended in another state."}, "notes": ["The moments are spins alone, and a site's is that within a sphere whose radius is about 0.4 of its atom's shortest bond.", "A label such as F3 counts that element's sites, in the structure's order.", "The values with spin–orbit coupling rest on a further run, with no atom moved and the spins started along c. All the others leave it out."], "caution": "Some of these results are doubtful; see the notes after them.", "structure": {"cell": {"a": 5.813, "b": 5.636, "c": 8.855, "beta": 117.43}, "sites": [["Na", "4e", 0.3363, 0.091, 0.7849], ["Au", "2a", 0, 0, 0], ["F", "4e", 0.0447, 0.0864, 0.2232], ["F", "4e", 0.2359, 0.7329, 0.094], ["F", "4e", 0.3551, 0.1883, 0.0593]], "relaxed_in": "r²SCAN", "starting_structure": "a calculated one from the Alexandria database"}, "values": {"magnetic_order": "ferromagnetic", "kind_of_order_is_decided_in_this_method": false, "net_moment_μB_per_formula_unit": 1.0, "magnetisation_T": 0.091, "site_moments_μB": {"Au": 0.39, "F3": 0.22}, "with_spin_orbit": {"sizes_of_spin_moments_μB": {"Au": 0.39, "F": {"from": 0.02, "to": 0.21}}, "net_spin_moment_μB_per_formula_unit": 0.99}, "without_it_on_the_same_k_points": {"sizes_of_spin_moments_μB": {"Au": 0.39, "F": {"from": 0.02, "to": 0.22}}, "net_spin_moment_μB_per_formula_unit": 1.0}, "list_of_orders": [{"order": "spins opposed in half of the Au–Au pairs at 5.25 Å, all at 5.64 Å and all at 5.81 Å", "energy_meV_per_magnetic_atom": -0.2}, {"order": "spins opposed in half of the Au–Au pairs at 5.25 Å, all at 5.64 Å and none at 5.81 Å", "energy_meV_per_magnetic_atom": -0.2}, {"order": "spins opposed in none of the Au–Au pairs at 5.25 Å, none at 5.64 Å and all at 5.81 Å", "energy_meV_per_magnetic_atom": -0.1}, {"order": "spins opposed in half of the Au–Au pairs at 5.25 Å, none at 5.64 Å and all at 5.81 Å", "energy_meV_per_magnetic_atom": 0.0}, {"order": "parallel spins", "energy_meV_per_magnetic_atom": 0}, {"order": "spins opposed in all of the Au–Au pairs at 5.25 Å, none at 5.64 Å and all at 5.81 Å", "energy_meV_per_magnetic_atom": 0.0}]}, "ground_state": {"method": "r²SCAN", "program": "dft", "energy_above_hull_meV_per_atom": 52}, "notes_on_the_results": {"notes": ["By their coarse meshes of k-points, the list's energies can be several meV off.", "The lowest orders that were compared lie within 1 meV per magnetic atom of each other, so in this method the crystal would order only below about 10 K, if at all, unless other pairs of spins couple more strongly.", "The magnetic order is undecided, since the lowest states are too close to rank with confidence. One of them has opposed spins and no net moment, and the values are for another.", "No state is clearly lower than this one, of those found from nine collinear starts. The list's distances and energies, per Au, are from rougher runs with fewer k-points, on the structure relaxed from parallel spins. With the full k-points, and relaxed only where that promised a gain, the best other state lies 0.2 meV per Au lower. That is so slight that parallel spins are shown by convention. The gap depends on the order: in r²SCAN and on the same k-points, another state, with opposed spins and no net moment, has a gap that is 0.09 eV wider. The list leaves out further states, from 0.0 up.", "Without a U, the gap in r²SCAN of a compound with moments on an open d shell can be several times too narrow."]}}